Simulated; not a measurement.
{"material": "amorphous Ge₄₅Sb₂₅Te₃₀", "nominal_atomic_percent": {"Ge": 45.0, "Sb": 25.0, "Te": 30.0}, "how_its_cells_were_made": "A learned potential (a NEP) cooled 6 melts of about 100 atoms (starting temperature 1200 K) at 0.7 K/ps, under 0.3 GPa, and another, PET-MAD, annealed them. VASP, in r²SCAN+rVV10 without spin, then relaxed each glass's atoms and volume at 0 K. The melts were cooled under a load, which was chosen to bring six trial glasses near their measured densities. So fast a quench leaves more disorder than a real glass has, and the composition may really crystallise or unmix.", "cell": "Number 5 of 6. One cell's values scatter about the glass's.", "atoms_in_the_cell": {"Ge": 44, "Sb": 24, "Te": 29}, "structure": {"method": "A learned potential's quench, last relaxed in r²SCAN+rVV10 by our DFT code.", "cubic_cell_side_angstrom": 14.389, "positions_angstrom": {"Ge": [[3.5, 5.67, 14.25], [1.28, 0.29, 9.95], [0.2, 1.48, 3.62], [6.96, 9.52, 12.53], [14.15, 3.93, 8.88], [5.74, 12.44, 6.47], [9.29, 8.7, 4.92], [4.81, 10.61, 11.79], [3.31, 13.73, 3.97], [13.76, 0.58, 11.62], [1.6, 2.32, 14.37], [14.15, 5.7, 7.15], [1.22, 2.19, 5.68], [4.73, 4.68, 3.35], [12.24, 1.06, 4.0], [3.49, 1.3, 5.59], [1.29, 13.96, 2.64], [4.74, 3.44, 5.59], [14.21, 8.27, 1.02], [11.29, 11.32, 11.23], [6.52, 2.62, 7.09], [14.38, 2.77, 12.57], [6.92, 0.23, 6.64], [4.11, 14.35, 10.26], [7.57, 4.45, 0.55], [13.03, 4.25, 1.59], [2.18, 6.93, 1.69], [2.22, 4.97, 3.22], [13.09, 10.02, 12.31], [6.63, 10.85, 8.25], [1.78, 14.3, 0.3], [4.2, 8.8, 10.22], [9.96, 12.35, 5.3], [2.74, 5.94, 11.84], [5.88, 6.19, 0.07], [8.17, 7.06, 3.31], [6.31, 7.89, 1.79], [6.78, 7.02, 12.35], [0.82, 3.27, 2.1], [10.55, 3.57, 7.36], [13.37, 10.0, 5.68], [8.27, 3.83, 8.52], [0.84, 11.34, 12.34], [1.31, 4.65, 5.52]], "Sb": [[8.83, 5.74, 11.23], [12.31, 4.27, 13.4], [3.67, 13.93, 7.59], [2.96, 10.44, 13.82], [13.98, 11.95, 2.79], [9.15, 9.57, 10.83], [4.09, 13.1, 14.15], [12.59, 7.62, 11.21], [4.02, 3.1, 13.69], [10.93, 0.73, 0.46], [11.39, 13.27, 2.69], [12.02, 12.85, 9.13], [10.27, 7.78, 12.85], [13.97, 13.3, 13.66], [8.04, 0.22, 9.06], [11.51, 1.1, 6.6], [7.38, 2.45, 2.37], [14.19, 1.49, 7.79], [3.13, 11.8, 5.76], [9.89, 7.76, 7.43], [1.73, 3.64, 10.72], [1.14, 8.0, 7.65], [7.48, 6.22, 7.38], [11.15, 0.66, 10.88]], "Te": [[3.33, 5.07, 7.15], [11.93, 9.95, 0.22], [11.71, 3.84, 9.76], [4.37, 9.35, 7.74], [11.66, 5.76, 6.14], [7.78, 10.83, 4.71], [5.15, 12.8, 2.4], [5.08, 6.23, 10.49], [4.05, 8.5, 2.91], [1.06, 8.67, 4.85], [11.54, 9.53, 3.89], [9.49, 12.15, 8.05], [1.72, 8.22, 10.87], [5.58, 2.2, 9.61], [8.13, 0.31, 0.71], [6.36, 12.66, 10.42], [8.8, 0.37, 4.84], [4.58, 2.28, 2.02], [10.98, 3.04, 2.8], [14.03, 12.52, 5.58], [1.38, 11.97, 9.84], [12.84, 6.6, 2.65], [14.16, 6.44, 13.3], [8.48, 3.39, 12.73], [13.04, 9.36, 8.18], [7.54, 9.95, 0.66], [9.56, 5.96, 1.37], [8.04, 5.01, 4.92], [10.08, 13.06, 12.81]]}}, "density": {"method": "The volume that VASP's r²SCAN+rVV10 gave after the learned potential's quench.", "known_error": "It was about 4% under the measured density in 32 chalcogenide glasses and films.", "g_per_cm3": 5.47}, "thermal_conductivity": {"method": "Calculated by the harmonic theory of Allen and Feldman, in r²SCAN+rVV10 without spin, by our plane-wave PAW DFT code. That relaxed the cell's atoms again at its volume, to 0.003 eV/Å, and found its force constants by perturbation theory, at 300 eV and Γ. They were interpolated to 4×4×4 wavevectors. The long-ranged forces of the Born charges are left out in this cell, where the filled and empty levels at that k-point, which may be a defect's, lie within 0.5 eV, and the levels there are smeared by 0.05 eV. A mode's diffusivity sums its couplings to the others by the heat flux, and we gave that sum's delta function a Gaussian's standard deviation of 0.38 meV, which is four spacings of the lower half of the modes. The modes have Bose–Einstein statistics, and the structure is frozen at every temperature. Anharmonicity, the long free paths of sound waves, any electrons' heat and a film's interfaces are left out.", "known_error": "It usually reads low, and it failed its check on changes. For about 35 chalcogenide glasses and films at room temperature, it gave a median of about 0.75 of the measured value, and 0.6 to 1.15 for eight in ten. Most bulk selenides read about 0.7, as did Ge₂Sb₂Te₅, the best-measured film, while one laboratory's films and two Te-rich glasses mostly read high. It followed the changes among bulk Ge–Ga–Se glasses, but among like tellurides it did worse than assuming none. Other temperatures are unchecked, and many such glasses soften or crystallise below 600 K.", "at_300_k_w_per_m_k": 0.142, "along_x_y_and_z_at_300_k_w_per_m_k": [0.147, 0.141, 0.137], "by_temperature_w_per_m_k": {"100 K": 0.131, "150 K": 0.137, "200 K": 0.14, "250 K": 0.141, "300 K": 0.142, "400 K": 0.142, "500 K": 0.143, "600 K": 0.143}}, "run_times": ["r²SCAN+rVV10 relaxation, perturbation theory and Allen–Feldman sums in our DFT code (97 atoms): 938 s on 16 vCPUs (AMD EPYC)."]}